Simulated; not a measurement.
{"formula": "Y3Bi2Te", "space_group": "P-3m1", "property": "orbital make-up of the electronic states", "method": {"name": "r²SCAN+rVV10, with Löwdin's projections of the states", "program": "our DFT code", "known_error": "In our tests on 61 crystals, our DFT code and VASP agreed within 0.05 eV on a centre and 1 point on a share nine times in ten, but another choice of orbitals often changes a share by 10 to 60% of itself, and typically moves a centre by 0.1 eV, or by 0.3 for an early metal's d and 0.7 for a metal's p."}, "notes": ["Our DFT code projects the states on free atoms' orbitals, made orthogonal by Löwdin's method, and our own script averages over energy, so counts and shares are approximate.", "A shell's centre is the mean energy of the middle 80% of its filled states, over all its element's atoms, and its marks are the means around their 10% and 90% points. Its count includes its share of the bonds, so a formally empty shell has one too.", "Energies are from the Fermi level, and states are counted down to −17 eV. A shell may have gaps between its marks, so its centre is a mean and needn't be a level. Weight in a distant band can pull a mark far out, and the centre too.", "Densities of states are of both spins, and are converged to about 5%, except beside narrow peaks and in dips. Those at the Fermi level are averaged over about 0.1 eV, so beside a steep edge they take in its tail.", "The rest of the states lies in shells that aren't named, such as most elements' outer s, or in no orbital, as between the atoms. Most metals' empty p shells aren't projected on, so their neighbours' counts and shares take in part of that weight.", "The d shell of Y is wide enough to take in part of the neighbours' states, so its weight in the filled states and at the Fermi level can be too high.", "These states are calculated without spin–orbit coupling, which would split Bi 6p and Te 5p."], "structure": {"cell": {"a": 4.416, "c": 10.813}, "sites": [["Y", "1a", 0, 0, 0], ["Y", "2d", "1/3", "2/3", 0.3311], ["Bi", "2d", "1/3", "2/3", 0.8318], ["Te", "1b", 0, 0, 0.5]], "relaxed_in": "r²SCAN+rVV10", "starting_structure": "a guess, made by putting other elements into a known structure and scaling its cell"}, "values": {"filled_shells": {"Y 4d": {"electrons_per_atom": 2.0, "centre_eV": null, "lower_mark_eV": null, "upper_mark_eV": -0.7}, "Bi 6s": {"electrons_per_atom": 1.6, "centre_eV": -11.41, "lower_mark_eV": -11.8, "upper_mark_eV": -11.0}, "Bi 6p": {"electrons_per_atom": 3.9, "centre_eV": -2.86, "lower_mark_eV": -4.3, "upper_mark_eV": -1.8}, "Te 5s": {"electrons_per_atom": 1.6, "centre_eV": -12.84, "lower_mark_eV": -13.1, "upper_mark_eV": -12.4}, "Te 5p": {"electrons_per_atom": 4.6, "centre_eV": -4.55, "lower_mark_eV": -5.5, "upper_mark_eV": -3.2}}, "states_at_the_fermi_level_per_eV_per_atom": 0.3, "mean_states_per_eV_per_atom_in_ranges_from_the_fermi_level": {"−1.5 to 0 eV": 0.16, "−0.3 to 0 eV": 0.26, "0 to 0.3 eV": 0.39, "0 to 1.5 eV": 0.7}, "shares_at_the_fermi_level_percent": {"Y 4d": 81, "Bi 6p": 9, "Te 5p": 3, "the rest": 6}, "states_at_the_fermi_level_per_eV_per_atom_of_its_element": {"Y 4d": 0.49, "Bi 6s": 0.003, "Bi 6p": 0.082, "Te 5s": 0.005, "Te 5p": 0.055}}, "ground_state": {"method": "r²SCAN+rVV10", "program": "our DFT code", "energy_above_hull_meV_per_atom": 9, "magnetic_order": "none"}, "notes_on_the_results": {"notes": ["Part of Y 4d lies far down, among the s bands, which pull its lower mark down to −8.7 eV, and can pull its centre too, which comes out at −3.11 eV, so neither is given as a value.", "Within 1.5 eV of the Fermi level the density of states, per eV and atom and averaged over about 0.1 eV, is highest (1.16) at the upper end of that range. Within 1.5 eV of the Fermi level it is lowest (0.080) at −1.05 eV.", "The remaining notes are on the crystal's structure and ground state.", "The crystal lies 9 meV per atom above another structure of this formula, one from OQMD in space group Immm."]}, "run_times": {"this_property": ["Our DFT code, r²SCAN+rVV10 single point with density of states (6 atoms, 324 k-points, 1,734-point k-mesh for the density of states): 13 s on 16 vCPUs (Intel Xeon)."]}}